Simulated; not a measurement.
{"formula": "C24H30N6O6S2", "space_group": "P-1", "property": "band gap", "method": {"name": "HSE06, without phonons or spin–orbit coupling, but for the values that name the coupling", "program": "dft", "known_error": ""}, "notes": ["Coordinates of k are in the reciprocal axes of the conventional cell."], "structure": {"cell": {"a": 6.09, "b": 7.067, "c": 14.943, "alpha": 83.96, "beta": 81.52, "gamma": 83.61}, "sites": [["C", "2i", 0.0132, 0.2335, 0.086], ["C", "2i", 0.0542, 0.9527, 0.5892], ["C", "2i", 0.1609, 0.9726, 0.4256], ["C", "2i", 0.1121, 0.8998, 0.6835], ["C", "2i", 0.2137, 0.9263, 0.5132], ["C", "2i", 0.2522, 0.4822, 0.3555], ["C", "2i", 0.2968, 0.4167, 0.5169], ["C", "2i", 0.326, 0.5588, 0.2701], ["C", "2i", 0.3416, 0.3524, 0.6784], ["C", "2i", 0.3748, 0.4883, 0.4288], ["C", "2i", 0.4171, 0.4268, 0.5885], ["C", "2i", 0.4681, 0.3586, 0.7463], ["H", "2i", 0.0198, 0.9461, 0.0879], ["H", "2i", 0.0538, 0.5131, 0.0901], ["H", "2i", 0.0081, 0.9877, 0.7325], ["H", "2i", 0.0972, 0.4159, 0.3693], ["H", "2i", 0.0864, 0.7505, 0.7067], ["H", "2i", 0.1416, 0.3498, 0.5295], ["H", "2i", 0.1839, 0.2902, 0.6923], ["H", "2i", 0.2314, 0.5551, 0.2146], ["H", "2i", 0.2887, 0.9501, 0.3677], ["H", "2i", 0.2734, 0.0285, 0.0941], ["H", "2i", 0.2922, 0.3708, 0.05], ["H", "2i", 0.2873, 0.6042, 0.9108], ["H", "2i", 0.3003, 0.8514, 0.8905], ["H", "2i", 0.287, 0.9155, 0.6869], ["H", "2i", 0.3822, 0.869, 0.5229], ["O", "2i", 0.1353, 0.2736, 0.8685], ["O", "2i", 0.4699, 0.0511, 0.8576], ["O", "2i", 0.4736, 0.3568, 0.9193], ["N", "2i", 0.1147, 0.0579, 0.0792], ["N", "2i", 0.1348, 0.3808, 0.0831], ["N", "2i", 0.2079, 0.7377, 0.904], ["S", "2i", 0.3799, 0.2527, 0.8565]], "relaxed_in": "r²SCAN+rVV10", "starting_structure": "a measured one from the Crystallography Open Database"}, "values": {"band_gap_eV": 2.85, "gap_type": "direct", "valence_top_at": "Γ", "conduction_bottom_at": "Γ", "least_direct_gap_eV": 2.85, "band_gap_with_spin_orbit_eV": 2.85}, "ground_state": {"method": "r²SCAN+rVV10", "program": "dft", "energy_above_hull_meV_per_atom": 135, "band_gap_eV": 2.26, "magnetic_order": "none"}, "notes_on_the_results": {"notes": ["The valence bands are as high at the zone-boundary point k = (0, 0, 0.5), to within 0.01 eV.", "Spin–orbit coupling doesn't change the gap in r²SCAN on this structure, and so is taken not to change HSE06's."]}, "run_times": {"this_property": ["HSE06 single point with band energies (68 atoms, 16 k-points, bands at 4 k-points): 18 s on 32 vCPUs (AMD EPYC).", "r²SCAN single point, 2 runs (68 atoms): 6 s (16 k-points) and 19 s (72 k-points) on 16 vCPUs (AMD EPYC).", "r²SCAN single point with band energies, 2 runs (68 atoms, 16 k-points): 12 s (bands at 14 k-points) and 36 s (bands at 70 k-points) on 16 vCPUs.", "r²SCAN+SOC single point with band energies (68 atoms, 16 k-points, with a search for the band edges over many further k-points): 22 s on 16 vCPUs (AMD EPYC).", "Together these used 35 vCPU-minutes.", "Of these, the runs added for a study of the band edges with spin–orbit coupling (methods run: r²SCAN, r²SCAN+SOC) used 25 vCPU-minutes.", "A calculation may also rest on runs that weren't added for it."]}}